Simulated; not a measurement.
{"formula": "HgGaSbTe", "space_group": "R3m", "property": "surface energy and work function", "of": {"face": "(1 0 -1 1)", "terminations": ["Te, with Ga at 0.45 Å beneath it as cut", "Hg, with Sb at 0.46 Å beneath it as cut"]}, "method": {"name": "r²SCAN+rVV10 on a slab", "program": "dft", "known_error": "In our r²SCAN tests, work functions were 0.2 eV too low on average and up to 0.7 (37 faces of 16 crystals), and five elements' mean surface energies within 21% of measurement; compounds' are untested."}, "notes": ["The surface stress is rough: in our test on one face of a metal, it went from 0.8 to 1.9 N/m with the mesh and the thickness.", "The cut breaks 6.0 Hg–Te (2.84 Å) and 3.0 Ga–Sb (2.68 Å) bonds per nm², for the two new faces together.", "The slab's two sides differ, so its energy and stress are their means, and any pair of numbers is in the order of the terminations.", "The slab is bare and stoichiometric. A learned potential (PET-OMat) chose its cut and starting positions, from which r²SCAN+rVV10 relaxed it, with its middle held. A reconstruction may have been missed, and no other thickness was tried.", "The values leave out spin–orbit coupling."], "caution": "The crystal's structure or ground state is in some doubt; see the notes after the results.", "values": {"mean_surface_energy_J_per_m2": 0.54, "work_function_eV": [4.71, 4.02], "mean_tensile_surface_stress_averaged_over_directions_N_per_m": 0.4, "outer_atoms_move_out_from_slab_middle_A": [{"Te": 0.39}, {"Hg": -0.75}]}, "structure": {"cell": {"a": 4.422, "c": 22.21}, "sites": [["Hg", "3a", 0, 0, 0], ["Ga", "3a", 0, 0, 0.4921], ["Sb", "3a", 0, 0, 0.1227], ["Te", "3a", 0, 0, 0.611]], "relaxed_in": "r²SCAN+rVV10", "starting_structure": "a calculated one, made by putting other elements into a structure from the Materials Project or the Crystallography Open Database and relaxing it with the learned potential PET-OMat", "slab": {"atoms": 16, "thickness_A": 15.1, "surface_cell": {"a": 4.42, "b": 7.83, "gamma": 106.4}}}, "ground_state": {"method": "r²SCAN+rVV10", "program": "dft", "energy_above_hull_meV_per_atom": 29, "magnetic_order": "none"}, "notes_on_the_results": {"notes": ["The remaining notes are on the crystal's structure and ground state.", "The ground state's bands, in r²SCAN+rVV10, touch or overlap only slightly, and that functional can close a real gap."]}, "run_times": {"this_property": ["The learned potential PET-OMat, first guess at the structure, which DFT may not use (4 atoms): 7 s on 4 vCPUs (Intel Xeon).", "The learned potential PET-OMat, screening and relaxations of candidate slabs, 3 runs (at most 112 atoms): from 25 s (1 face) to 2.2 min (12 faces) on 16 vCPUs, summing to 3.3 min.", "r²SCAN+rVV10 relaxation in a fixed cell, 4 runs (cell with vacuum): from 47 s (16 atoms, 45 k-points, 5 steps) to 2.8 min (32 atoms, 27 k-points, 11 steps) on 16 vCPUs (AMD EPYC), summing to 5.5 min.", "r²SCAN+rVV10 single point, 3 runs: from 2.5 min (4 atoms, 1,638 k-points) to 9.7 min (28 atoms, 56 k-points, cell with vacuum) on 4 vCPUs, summing to 17 min.", "r²SCAN+rVV10 single point, 5 runs: from 59 s (16 atoms, 104 k-points, cell with vacuum) to 1.8 min (32 atoms, 52 k-points, cell with vacuum) on 16 vCPUs (AMD EPYC), summing to 6.2 min.", "r²SCAN+rVV10 single point with band energies (28 atoms, 56 k-points, bands at 20 k-points, cell with vacuum): 90 s on 16 vCPUs (AMD EPYC).", "Together these used 5.6 vCPU-hours.", "These runs were for 4 cuts of its faces together."]}}